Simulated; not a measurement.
{"what": "the O 1s and C 1s XPS lines at a defect", "defect": "interstitial H", "place": "1.0 Å into the amorphous SiO₂ from interface 2, the C face, (000-1), of 4H-SiC under nitrided SiO₂", "stack": "nitrided SiO₂ on the polar faces of 4H-SiC", "series": ["XPS lines: interstitial H in a stack of nitrided SiO₂ on the polar faces of 4H-SiC, by its depth at interface 2, the C face, (000-1), of 4H-SiC under nitrided SiO₂"], "model": "The clean cell has 283 atoms and is 11.1 × 11.1 Å in the plane. It repeats 15 Å of 4H-SiC and 12 Å of amorphous SiO₂, with no vacuum. In the plane the 4H-SiC has r²SCAN's lattice constant (a = 3.078 Å). The film is one small, fully bonded network of about 2.3 g/cm³, which stands in for the glass. It has five N atoms near interface 1, but its band edges and permittivity are taken as the pure oxide's. Interface 1 has six Si–O and five Si–N bonds to the film, with one C adatom on three Si. Interface 2 has three C–Si and three C–O bonds to the film, with eight threefold N atoms in place of C. The cell is one of 48 networks that were annealed by switching bonds under a model of springs, with three H atoms on chosen sorts of site. The learned potential PET-MAD relaxed the lowest, and r²SCAN chose among eight for a low energy, a clean gap, a small field in the channel and a usual density. The cell was aged until 47 anneals and pushes with PET-MAD proposed nothing that r²SCAN put 0.01 eV lower. r²SCAN then relaxed its atoms and its period. A real interface has many local structures, and this is only one.", "method": "XPS binding energies by ΔSCF in VASP 6.6.1, with plane waves to 420 eV and PAW potentials, in the screened hybrid HSE06, the meta-GGA r²SCAN and the GGA PBEsol, each self-consistent. A binding energy is the total energy with one core electron taken from one atom, less the ground state's, with the atoms held. The valence electrons relax about the hole. The hole is spherical and has no spin, and the other core electrons are frozen, so there are no multiplets, spin–orbit splittings, satellites or widths. The structures were relaxed beforehand in our DFT code's HSE06. The runs have the one k-point (¼, ¼, ¼). The electron leaves the cell, and the hole's periodic images are removed by this study's own solution of Komsa and Pasquarello's model, with the layers' calculated optical permittivities. That leaves a lone hole at its nearest interface, with the thick layer on each side going on for ever, and with any layer of under 8.5 Å between them as it is. No layer has free carriers. The defect has the lowest form that a search found near its site, from starts that were built by rule or proposed by learned potentials. It's named as it was built, and its bonds show what it became. Only a few of the added and near atoms have a hole. Most near ones were picked for a bond to an added atom or for the largest change of their potential in our DFT code, so they aren't typical. Each charge has the spin that a search for lower electronic states found in our DFT code, and keeps it with the hole. Of the charges that stayed at the defect, those given are up to three that HSE06 has lowest as the Fermi level crosses the gap of 4H-SiC, with the one at its top, and the neutral one of a bare O vacancy. None under −4 was tried, and those over +4 only for some impurities and added protons. The defect's own images are removed by that model too, with static permittivities, and its cell is lined up with the clean stack at the far atoms. The PAW files are C, H, N, O and Si_GW. VASP's warning from BRMIX comes once, as a charged cell's run starts from neutral atoms' densities, and is harmless there. Where mixing didn't settle, a run went on by direct minimisation, and any error from FEXCP is that first try's.", "known_errors": "Against measurements, this study's HSE06 values (r²SCAN's at metals) were off on average by 0.32 eV (28.4%) in 55 shifts of atoms at interfaces or defects (with the right sign in 50 of the 51 of 0.3 eV or more), 0.33 eV (12.1%) in 16 shifts between layers (with the right sign in 16 of the 16 of 0.3 eV or more) and 0.42 eV (42% of a typical shift of 1 eV) in 38 lines counted from another element's or from a metal's Fermi level. Our marks are 25% with nine right signs in ten for each of the first two groups, and 0.5 eV for the third. By those, the first misses. Without GeO₂'s values, whose miss led us to change Ge's PAW file, the first group was 0.29 eV (26.6%) off, and the first misses. 49 more measured values have no calculated one. A measured peak's assignment to a bonding is itself often inferred, and some were measured on another shell, as Ga's and Ge's 3d. Of the shifts in the first two groups, O's 12 were 0.50 eV (32.1%) off. As a test of the frozen core, HSE06's shifts between gas molecules were set against all-electron ΔSCF in PySCF: O 1s was, on average over 15 shifts, 0.02 eV (1%) off; C 1s was, on average over 6 shifts, 0.09 eV (2%) off, mostly too large. In r²SCAN, a cell of twice the area moved six shifts in three clean stacks by up to 0.04 eV (4% of a shift of 1 eV), and a 4 × 4 mesh of k-points by up to 0.01. A shift between two layers includes this model's interface dipole. Its error can only be judged from the band offsets, which have the functional's own error too. Over this study's defects the size checks average 0.02, 0.03 and 0.07 eV at charges 0, ±1 and ±2 (about 9, 3 and 6% of the initial-state changes), though far-reaching forms have none. At ±3 and ±4, where few have one, the correction for the defect's images averages 0.4 eV (25%). No higher charge has one, so those are the least sure. ", "notes": ["With the defect in charge 0, the H is no atom or hydride, but still a proton on an anion, and each electron beyond charge +1 lies on the stack's own atoms beside it; some of its carriers may lie in one of the stack's own traps, and not on the defect.", "With the defect in charge −1, the H is no atom or hydride, but still a proton on an anion, and each electron beyond charge +1 lies on the stack's own atoms beside it; some of its carriers may lie in one of the stack's own traps, and not on the defect.", "An unpaired electron splits the lines of the atoms that it lies on, and the values are of the mean.", "A hole and its periodic images can pull an empty level under the filled ones, and the lowest state then has electrons in that level, which sudden photoemission need not put there. Where that happened or was likely, or the run didn't settle, the value is instead that of the state which direct minimisation reaches from the ground state's orbitals, with no empty bands, of which VASP warns. That is so in PBEsol for C4 in charge +1.", "No value is given where it wasn't run, as r²SCAN's hole had drawn electrons into an empty level. That is so in HSE06 for C4 in charge 0.", "No value is given where the hole pulls an empty level under the filled ones, and draws electrons into it, which sudden photoemission need not do. That is so in r²SCAN and PBEsol for C4 in charge 0."], "conventions": "A shift is positive where the binding energy is higher, and counts from a layer's mean line in the clean stack: O 1s from that of the amorphous SiO₂ and C 1s from that of the 4H-SiC. A mean line is that of the layer's regular inner atoms, with their mean initial state and the mean screening of up to three of them. A shift's initial-state part is that of the core's Kohn–Sham level in the ground state, and its final-state part is the rest, which comes from how the hole is screened. Each binding energy is calculated as a difference from the same line in a gas, and put on an absolute scale by the measured O 1s at 539.9 eV in H₂O (as given in Huang, J. Chem. Theory Comput., 20, 7990, 2024) and C 1s at 290.91 eV in CH₄ (as given in Huang, J. Chem. Theory Comput., 20, 7990, 2024). A shift uses no measured value. The valence edge of 4H-SiC is its bulk's, at the layer's middle in the clean stack, in each functional's own bands, and a crystal's includes spin–orbit coupling. Its distance from this cell's last filled level is our DFT code's, with r²SCAN's for PBEsol. A measurement from the Fermi level is higher by that level's height over the edge. An IAO charge is an atom's charge in our DFT code's intrinsic atomic orbitals, in HSE06, without the hole. Atoms keep their numbers in the clean stack. A depth counts from the plane that divides two layers, which an interface's own atoms can lie on either side of. Interface 1 is the Si face, (0001), of 4H-SiC under nitrided SiO₂. Interface 2 is the C face, (000-1), of 4H-SiC under nitrided SiO₂. Added atoms follow the last. A change is an atom's binding energy with the defect, less its own in the clean stack. Places in Å count from the defect's centre, with z across the layers. A size check is what a cell of twice the area, relaxed again, would add to a line's initial-state part, going by the potential at that atom in our DFT code's HSE06. The values don't include it.", "mean_lines_of_the_clean_stack": [{"line": "C 1s", "layer": "4H-SiC", "inner_atoms": 60, "of_which_a_hole_counts_in_the_mean": 1, "shift_eV": "the zero", "C 1s binding energy from the valence edge of 4H-SiC, eV": {"HSE06": 281.51, "r²SCAN": 281.8, "PBEsol": 282.26}, "standard_deviation_of_their_initial_state_shifts_in_PBEsol_eV": 0.09, "slope_of_the_layer's_initial_state_shifts_along_z_in_PBEsol_eV_per_nm": -0.12, "part of the line that is screening by the other layers, in the continuum model, eV": 0.04}, {"line": "O 1s", "layer": "amorphous SiO₂", "inner_atoms": 40, "of_which_a_hole_counts_in_the_mean": 3, "shift_eV": "the zero", "O 1s binding energy from the valence edge of 4H-SiC, eV": {"HSE06": 530.86, "r²SCAN": 531.33, "PBEsol": 531.56}, "standard_deviation_of_their_initial_state_shifts_in_PBEsol_eV": 0.13, "slope_of_the_layer's_initial_state_shifts_along_z_in_PBEsol_eV_per_nm": -0.11, "part of the line that is screening by the other layers, in the continuum model, eV": -0.16}], "the_same_atoms_in_the_clean_stack": [{"atom": "O270", "place": "0.7 Å into the amorphous SiO₂ from interface 2", "bonds_angstrom": {"C4": 1.456, "Si196": 1.646}, "bond_angles_degrees": [143], "iao_charge": -0.66, "O 1s shift, eV": {"HSE06": -0.29, "r²SCAN": -0.31, "PBEsol": -0.24}, "parts_of_PBEsol's_shift_eV": {"initial_state": 0.74, "final_state": -0.98}}, {"atom": "C4", "place": "0.7 Å into the 4H-SiC from interface 2", "bonds_angstrom": {"O270": 1.456, "Si18": 1.906, "Si30": 1.94, "Si21": 1.997}, "iao_charge": -0.52, "C 1s shift, eV": {"HSE06": 2.45, "r²SCAN": 2.43, "PBEsol": 2.34}, "parts_of_PBEsol's_shift_eV": {"initial_state": 2.18, "final_state": 0.16}}], "with_the_defect": [{"charge": "+1", "net_spin_moment_mu_B": 0, "place": "0.8 Å into the amorphous SiO₂ from interface 2", "new_bonds_angstrom": {"O270–H284": 1.03}, "atoms_with_a_hole": [{"atom": "O270", "which": "bonded to the added H", "place": "0.7 Å into the amorphous SiO₂ from interface 2", "bonds_angstrom": {"H284": 1.028, "C4": 1.571, "Si196": 1.793}, "bond_angles_degrees": [101, 109, 139], "iao_charge": -0.54, "O 1s shift, eV": {"HSE06": 2.57, "r²SCAN": 2.46, "PBEsol": 2.35}, "parts_of_PBEsol's_shift_eV": {"initial_state": 3.47, "final_state": -1.12}, "change_eV": {"HSE06": 2.86, "r²SCAN": 2.77, "PBEsol": 2.6}, "parts_of_PBEsol's_change_eV": {"initial_state": 2.74, "final_state": -0.14}, "size_check_eV": -0.01}, {"atom": "C4", "which": "2.0 Å from the defect's centre", "place": "0.8 Å into the 4H-SiC from interface 2", "bonds_angstrom": {"O270": 1.571, "Si18": 1.92, "Si30": 1.95, "Si21": 2.004}, "iao_charge": -0.57, "C 1s shift, eV": {"HSE06": 3.41, "r²SCAN": 3.27, "PBEsol": 3.12}, "parts_of_PBEsol's_shift_eV": {"initial_state": 3.05, "final_state": 0.07}, "change_eV": {"HSE06": 0.96, "r²SCAN": 0.84, "PBEsol": 0.78}, "parts_of_PBEsol's_change_eV": {"initial_state": 0.87, "final_state": -0.09}, "size_check_eV": 0.0}], "near_atoms_angstrom": {"H284": [0.0, 0.0, 0.0], "O270": [-1.01, 0.13, 0.1], "O275": [1.5, -0.13, 0.11], "C4": [-1.11, 0.61, 1.59], "Si196": [-1.85, -1.0, -1.01], "H184": [-0.1, -2.33, 0.62], "C8": [1.92, -0.05, 1.54], "Si219": [2.15, 0.61, -1.25], "O277": [-0.88, -0.86, -2.26], "Si21": [0.68, 1.23, 2.24], "C3": [-0.13, -2.29, 1.71], "O249": [1.73, 2.13, -1.14], "O281": [1.52, -0.04, -2.57], "Si18": [-1.51, -1.12, 2.34], "O252": [-2.02, -2.52, -0.57], "Si197": [0.5, -1.19, -3.06], "Si20": [1.61, -1.84, 2.27]}, "PBEsol's initial-state changes of the near atoms' lines, with no hole, eV": {"O270 1s": 2.74, "O275 1s": 1.51, "C4 1s": 0.87, "Si196 2p": 1.3, "C8 1s": 0.72, "Si219 2p": 0.88, "O277 1s": 1.11, "Si21 2p": 0.58, "C3 1s": 0.58, "O249 1s": 0.62, "O281 1s": 0.86, "Si18 2p": 0.52, "O252 1s": 0.93, "Si197 2p": 0.8, "Si20 2p": 0.49}}, {"charge": "0", "net_spin_moment_mu_B": 1, "hirshfeld_spins_in_dft's_HSE06": {"C4": 0.61}, "place": "1.0 Å into the amorphous SiO₂ from interface 2", "new_bonds_angstrom": {"O270–H284": 0.97}, "broken_bonds_angstrom": {"C4–O270": 2.51}, "atoms_with_a_hole": [{"atom": "O270", "which": "bonded to the added H", "place": "1.2 Å into the amorphous SiO₂ from interface 2", "bonds_angstrom": {"H284": 0.97, "Si196": 1.603}, "bond_angles_degrees": [125], "iao_charge": -0.83, "O 1s shift, eV": {"HSE06": -0.3, "r²SCAN": -0.32, "PBEsol": -0.38}, "parts_of_PBEsol's_shift_eV": {"initial_state": 0.03, "final_state": -0.41}, "change_eV": {"HSE06": -0.01, "r²SCAN": -0.01, "PBEsol": -0.14}, "parts_of_PBEsol's_change_eV": {"initial_state": -0.71, "final_state": 0.57}, "size_check_eV": -0.01}, {"atom": "C4", "which": "2.6 Å from the defect's centre", "place": "1.0 Å into the 4H-SiC from interface 2", "bonds_angstrom": {"Si30": 1.839, "Si21": 1.869, "Si18": 1.883}, "bond_angles_degrees": [114, 116, 117], "iao_charge": -0.82, "size_check_eV": -0.02}], "near_atoms_angstrom": {"H284": [0.0, 0.0, 0.0], "O270": [-0.95, 0.09, -0.19], "O275": [1.65, 0.19, 0.34], "H184": [-0.07, -1.91, 0.81], "Si196": [-1.79, -0.89, -1.14], "Si219": [2.08, 0.9, -1.08], "C4": [-1.04, 1.19, 2.06], "O281": [1.2, 0.28, -2.29], "C3": [-0.09, -1.86, 1.9], "C8": [1.98, 0.39, 1.76], "Si18": [-1.45, -0.61, 2.45], "O277": [-1.08, -0.98, -2.59], "Si21": [0.72, 1.68, 2.47], "O252": [-1.98, -2.35, -0.52], "O249": [1.79, 2.45, -0.95], "Si197": [0.48, -0.98, -3.0], "Si20": [1.64, -1.4, 2.48]}, "PBEsol's initial-state changes of the near atoms' lines, with no hole, eV": {"O270 1s": -0.71, "O275 1s": 0.56, "Si196 2p": -0.51, "Si219 2p": 0.27, "C4 1s": -1.64, "O281 1s": 0.29, "C3 1s": 0.06, "C8 1s": 0.17, "Si18 2p": 0.05, "O277 1s": 0.05, "Si21 2p": -0.21, "O252 1s": -0.11, "O249 1s": 0.08, "Si197 2p": 0.08, "Si20 2p": 0.06}}, {"charge": "−1", "net_spin_moment_mu_B": 0, "place": "0.7 Å into the amorphous SiO₂ from interface 2", "new_bonds_angstrom": {"O270–H284": 1.03}, "broken_bonds_angstrom": {"C4–O270": 2.63}, "atoms_with_a_hole": [{"atom": "O270", "which": "bonded to the added H", "place": "1.5 Å into the amorphous SiO₂ from interface 2", "bonds_angstrom": {"H284": 1.031, "Si196": 1.58}, "bond_angles_degrees": [126], "iao_charge": -0.89, "O 1s shift, eV": {"HSE06": -2.03, "r²SCAN": -2.01, "PBEsol": -1.93}, "parts_of_PBEsol's_shift_eV": {"initial_state": -1.44, "final_state": -0.49}, "change_eV": {"HSE06": -1.74, "r²SCAN": -1.69, "PBEsol": -1.69}, "parts_of_PBEsol's_change_eV": {"initial_state": -2.18, "final_state": 0.49}, "size_check_eV": -0.02}, {"atom": "C4", "which": "1.6 Å from the defect's centre", "place": "0.9 Å into the 4H-SiC from interface 2", "bonds_angstrom": {"Si30": 1.808, "Si21": 1.839, "Si18": 1.85}, "bond_angles_degrees": [111, 113, 113], "iao_charge": -1.17, "C 1s shift, eV": {"HSE06": -1.4, "r²SCAN": -1.36, "PBEsol": -1.24}, "parts_of_PBEsol's_shift_eV": {"initial_state": -1.29, "final_state": 0.05}, "change_eV": {"HSE06": -3.85, "r²SCAN": -3.78, "PBEsol": -3.58}, "parts_of_PBEsol's_change_eV": {"initial_state": -3.48, "final_state": -0.1}, "size_check_eV": -0.03}], "near_atoms_angstrom": {"H284": [0.0, 0.0, 0.0], "O270": [0.18, -0.51, -0.88], "C4": [-0.09, 0.51, 1.53], "Si196": [-0.8, -1.54, -1.57], "Si18": [-0.48, -1.21, 2.09], "H184": [0.9, -2.46, 0.45], "Si21": [1.61, 0.99, 2.04], "O275": [2.77, -0.57, 0.0], "O271": [-2.3, -1.0, -1.58], "Si30": [-1.35, 1.71, 2.04], "C3": [0.86, -2.49, 1.54], "O252": [-0.95, -2.98, -0.86], "N14": [-2.18, -1.73, 1.66], "C8": [2.94, -0.28, 1.4], "Si219": [2.95, 0.15, -1.44], "O249": [2.62, 1.7, -1.29], "O281": [2.17, -0.46, -2.73]}, "PBEsol's initial-state changes of the near atoms' lines, with no hole, eV": {"O270 1s": -2.18, "C4 1s": -3.48, "Si196 2p": -1.29, "Si18 2p": -0.61, "Si21 2p": -0.84, "O275 1s": -0.54, "O271 1s": -0.5, "Si30 2p": -0.87, "C3 1s": -0.53, "O252 1s": -0.63, "N14 1s": -0.48, "C8 1s": -0.49, "Si219 2p": -0.35, "O249 1s": -0.45, "O281 1s": -0.49}}], "agreement_of_the_functionals_on_the_changes": {"margin": 0.1, "all methods": {"on_each_atom's_sign": {"agree": 4, "disagree": 0, "too_close_to_tell": 1}, "on_each_pair's_order": {"agree": 10, "disagree": 0}}, "r²SCAN against HSE06": {"on_each_atom's_sign": {"agree": 4, "disagree": 0, "too_close_to_tell": 1}, "on_each_pair's_order": {"agree": 10, "disagree": 0}, "mean_difference": -0.018, "mean_absolute_difference_as_percent_of_the_mean_size": 3.5, "mean_absolute_difference_in_changes_between_atoms_as_percent_of_their_mean_size": 3.2}, "PBEsol against HSE06": {"on_each_atom's_sign": {"agree": 4, "disagree": 0, "too_close_to_tell": 1}, "on_each_pair's_order": {"agree": 10, "disagree": 0}, "mean_difference": -0.05, "mean_absolute_difference_as_percent_of_the_mean_size": 9.4, "mean_absolute_difference_in_changes_between_atoms_as_percent_of_their_mean_size": 8.0}}, "median minutes for one hole on 32 CPUs, with each functional starting from the last one's orbitals": {"PBEsol": 3.5, "r²SCAN": 4.2, "HSE06": 21.1}, "run_times": ["single points of the ground state in VASP, in PBEsol, then r²SCAN, then HSE06, 4 runs (283 to 284 atoms): 2,135 to 4,060 s each on 32 vCPUs (AMD EPYC, Intel Xeon).", "single points with a core hole in VASP, in PBEsol, then r²SCAN, then HSE06, 11 runs (283 to 284 atoms): 983 to 3,746 s each on 32 vCPUs (AMD EPYC, Intel Xeon).", "single points with a core hole and no empty bands in VASP, from PBEsol's ground state, in PBEsol (284 atoms): 437 s on 32 vCPUs (AMD EPYC).", "single points with a core hole in VASP, in PBEsol, then r²SCAN (284 atoms): 768 s on 32 vCPUs (AMD EPYC)."]}